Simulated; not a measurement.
{"formula": "Pd2IrSe6", "space_group": "C2/m", "property": "plasma frequency and Fermi velocity", "method": {"name": "r²SCAN+rVV10", "program": "The DFT code and BoltzTraP2 26.3.1", "known_error": "In our tests on 28 metals, its plasma frequencies missed the measured ones by 13% in the median and were mostly too high, most of all in the magnets Fe and FeSn, at 1.7 and 2.6 times the measured."}, "notes": ["BoltzTraP2 interpolated the bands from 2378 irreducible k-points. The sums over the Fermi surface are at 300 K, without spin–orbit coupling. The plasma frequency is Drude's, unscreened. All electrons are taken to have one mean free path λ, which isn't calculated. Correlations that make electrons heavier are left out."], "caution": "The crystal's structure or ground state is in some doubt; see the notes after the results.", "values": {"plasma_frequency_eV": 3.51, "rms_fermi_velocity_1e5_m_per_s": 6.27, "resistivity_times_mean_free_path_1e-16_ohm_m2": 26.5, "lowest_plasma_frequency_eV": 2.77, "highest_plasma_frequency_eV": 3.88, "resistivity_times_mean_free_path_along_best_axis_1e-16_ohm_m2": 21.5, "resistivity_times_mean_free_path_along_worst_axis_1e-16_ohm_m2": 41.2}, "structure": {"cell": {"a": 11.861, "b": 3.722, "c": 8.152, "beta": 94.54}, "sites": [["Pd", "4i", 0.3321, 0, 0.6686], ["Ir", "2a", 0, 0, 0], ["Se", "4i", 0.1961, 0, 0.1297], ["Se", "4i", 0.1347, 0, 0.5281], ["Se", "4i", 0.5298, 0, 0.8061]], "relaxed_in": "r²SCAN+rVV10", "starting_structure": "a calculated one from the Alexandria database"}, "ground_state": {"method": "r²SCAN+rVV10", "program": "dft", "energy_above_hull_meV_per_atom": 11, "magnetic_order": "none"}, "notes_on_the_results": {"notes": ["The plasma frequency is 3.88 eV at 23° from [101], 3.79 along b and 2.77 at 2° from [10−1], with a root mean square of 3.51. On their own k-mesh, these sums have 0.24 states per eV and atom at the Fermi level.", "The resistivity times λ is 21.5 × 10⁻¹⁶ Ω m² at 21° from [101], 23.5 along b and 41.2 along [10−1], with a harmonic mean of 26.5.", "The remaining notes are on the crystal's structure and ground state.", "The crystal's relaxation moved far from the starting structure."]}, "run_times": {"this_property": ["r²SCAN+rVV10 single point with band energies, 8 runs (9 atoms, 288 k-points): from 15 s (bands at 124 k-points) to 32 s (bands at 1,189 k-points) on 16 vCPUs (AMD EPYC), summing to 3.0 min.", "BoltzTraP2, band interpolation and Boltzmann transport, 4 runs (9 atoms, 5 bands): from 4 s (124 irreducible k-points) to 24 s (2,378 irreducible k-points) on 4 vCPUs (Intel Xeon), summing to 39 s.", "Together these used 50 vCPU-minutes."]}}